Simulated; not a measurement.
{"material": "Cr on GaSb(110)", "family": "semiconductors under one contact", "design": {"semiconductor": "GaSb", "face": "(110)", "contact": "Cr"}, "name": "Cr on GaSb(110)", "semiconductor": "GaSb", "semiconductor_face": "(110)", "contact": "Cr", "contact_structure": "bcc", "contact_space_group": "Im-3m", "spin": "none, so any magnetic order is left out", "terminating_element": null, "segregated_element": null, "method": "Periodic cells of alternating semiconductor and contact, each with two interfaces and its own orientation of the contact, which takes the strain. The learned potential PET-MAD chose each cell's endings and arrangement. Our DFT code then relaxed all but the semiconductor's middle in r²SCAN (PAW, 480 eV). A barrier joins r²SCAN's Fermi level to the bulk's HSE06 band edges through the electrostatic potential in that middle, with spin–orbit coupling in the valence edge. It and the interface energy are means of the cell's two interfaces. The interface energy is against the bulk semiconductor and the strained contact, whose strain energy is the learned potential's, at the chemical potentials given, which are in the middle of any range that is left free, and against the pure element for any added atoms. That with no reservoir has each cell at the potentials that favour it least, of those that the two crystals allow. A relaxation has settled once its forces are under 0.12 eV/Å and the next step promises under 0.03 eV, or once they are under 0.35 eV/Å and two steps have gained under 0.03 eV.", "check_against_measurements": {"summary": "The calculated electron barriers were compared with 84 published values, for cleanly laid metals and a few silicides on 16 semiconductors, and their difference between two semiconductors under one contact was 0.42 eV off (root mean square), or 0.38 eV without two partly finished cases. Diamond, SiC, GaN and ZnO were then set aside, as their barriers had been 0.6 to 1.2 eV off in separate checks of changing the contact, and on the other eleven it was 0.30 eV off, against 0.58 eV for predicting none, with barriers that were 0.16 eV too low on average, and nearly 0.4 eV on ZnS, ZnTe and CdTe. The difference between two contacts on one III–V crystal was worse than predicting none, and so was that between two nitrides or other such compounds on Si or Ge. On Ge, counting a later comparison, six of the seven contacts that were calculated under 0.35 eV measure 0.49 to 0.60. The ordered alloys, InAs, GaSb, AlSb, AlP, BP, BAs, BeTe, CdSe, the polar faces of CdS, compound contacts on any of these but Si and Ge, hole barriers, interface energies and the effect of changing the face are unchecked.", "properties": {"electron barrier": {"bar": "missed, with an error in a change of 0.42 eV, against a bar of 0.40 and 1.50 for predicting no change, once two partly finished cases are counted", "least_change_taken_as_resolved": "0.45 eV"}}, "failed": {"a barrier's change between two contacts on one III–V crystal": "an error in a change of 0.22 eV, against a bar of 0.40 and 0.17 for predicting no change", "a barrier's change between two nitrides or other such compounds on Si or Ge": "an error in a change of 0.36 eV, against a bar of 0.40 and 0.26 for predicting no change"}}, "notes": ["every interface is clean and at 0 K; the search lets the outer 3 to 4 Å of each crystal mix, which for a reactive metal can take up most or all of the contact, as that may be only 11 Å thick", "the search is short and can miss the lowest arrangement, and the barriers have no image lowering or band bending", "the k-mesh is shifted to leave out the zone's centre, so states at a band's very edge aren't sampled; a negative barrier means that the Fermi level lies in the band, and its size is rough", "VASP supplied the band edges' small steps from the k-mesh to the true extrema, and the spin–orbit shift"], "caution": "Some of these results are doubtful; see the notes after them.", "electron_barrier_eV": 0.27, "hole_barrier_eV": 0.27, "hse06_band_gap_eV": 0.54, "interface_energy_J_per_m2": 1.63, "interface_energy_with_no_reservoir_J_per_m2": 1.72, "values_are": "means over the cells", "cells_without_a_result": 0, "barrier_standard_error_eV": 0.08, "barrier_standard_error_is": "from the 0.14 eV by which such a contact's cells usually scatter", "chemical_potentials_against_the_elements_eV": {"Ga": -0.23, "Sb": -0.23, "Cr": 0.0}, "cells": [{"contact_face": "(110)", "contact_strains_percent": [2.2, 2.2], "area_angstrom2": 53.2, "formula": "Cr61Ga28Sb24", "electron_barrier_eV": 0.4, "hole_barrier_eV": 0.14, "interface_energy_J_per_m2": 1.56, "rough_electron_barriers_at_the_semiconductors_upper_and_lower_faces_from_the_field_in_its_middle_eV": [0.32, 0.49], "k_mesh": [4, 4, 1], "largest_force_eV_per_angstrom": 0.078, "relaxation_settled": true, "thickest_mixed_layer_angstrom": 0.0, "contact_atoms": 61, "contact_atoms_over_3.6_angstrom_from_the_semiconductors": 37, "structure_from_the_learned_potential": {"lattice_angstrom": [[4.336, 6.132, 0.0], [-4.336, 6.132, 0.0], [-0.129, 5.005, 40.269]], "species": ["Cr", "Cr", "Cr", "Cr", "Cr", "Cr", "Cr", "Cr", "Cr", "Cr", "Cr", "Cr", "Cr", "Cr", "Cr", "Cr", "Cr", "Sb", "Ga", "Sb", "Ga", "Ga", "Ga", "Ga", "Sb", "Ga", "Sb", "Sb", "Ga", "Sb", "Ga", "Sb", "Sb", "Ga", "Ga", "Sb", "Sb", "Ga", "Ga", "Sb", "Sb", "Ga", "Ga", "Sb", "Sb", "Ga", "Ga", "Sb", "Sb", "Ga", "Ga", "Sb", "Sb", "Ga", "Ga", "Ga", "Sb", "Sb", "Ga", "Sb", "Ga", "Ga", "Sb", "Sb", "Ga", "Sb", "Ga", "Ga", "Ga", "Cr", "Cr", "Cr", "Cr", "Cr", "Cr", "Cr", "Cr", "Cr", "Cr", "Cr", "Cr", "Cr", "Cr", "Cr", "Cr", "Cr", "Cr", "Cr", "Cr", "Cr", "Cr", "Cr", "Cr", "Cr", "Cr", "Cr", "Cr", "Cr", "Cr", "Cr", "Cr", "Cr", "Cr", "Cr", "Cr", "Cr", "Cr", "Cr", "Cr", "Cr", "Cr", "Cr", "Cr"], "cartesian_positions_angstrom": [[-1.049, 5.736, -16.145], [1.85, 5.736, -16.141], [-1.052, 1.688, -16.112], [0.407, 7.816, -16.108], [-1.08, 9.85, -16.095], [-2.485, 7.807, -16.09], [-2.459, 3.738, -16.092], [-3.934, 5.772, -16.077], [0.403, 3.694, -16.068], [1.906, 7.68, -14.208], [0.385, 5.72, -14.209], [3.293, 5.876, -14.192], [-1.093, 7.65, -14.165], [-1.053, 3.728, -14.135], [1.845, 3.729, -14.122], [-2.44, 5.88, -14.087], [0.38, 1.741, -14.057], [0.397, 9.785, -13.751], [-1.015, 5.638, -12.088], [1.803, 5.835, -12.041], [-2.374, 8.155, -12.029], [-1.134, 2.217, -11.998], [-3.922, 6.025, -11.965], [2.112, 3.121, -9.834], [0.104, 10.626, -9.77], [2.266, 9.038, -9.767], [-0.138, 4.688, -9.659], [-2.203, 7.737, -7.62], [0.05, 12.218, -7.621], [2.204, 7.605, -7.574], [-0.042, 6.224, -7.525], [0.0, 10.731, -5.42], [0.0, 4.599, -5.42], [-2.168, 9.198, -5.42], [-2.168, 3.066, -5.42], [-2.168, 7.665, -3.252], [2.168, 7.665, -3.252], [0.0, 0.0, -3.252], [0.0, 6.132, -3.252], [0.0, 10.731, -1.084], [0.0, 4.599, -1.084], [-2.168, 9.198, -1.084], [-2.168, 3.066, -1.084], [-2.168, 7.665, 1.084], [2.168, 7.665, 1.084], [-4.336, 6.132, 1.084], [0.0, 6.132, 1.084], [0.0, 10.731, 3.252], [0.0, 4.599, 3.252], [2.168, 3.066, 3.252], [-2.168, 3.066, 3.252], [-2.168, 7.665, 5.42], [2.168, 7.665, 5.42], [-4.336, 6.132, 5.42], [0.0, 6.132, 5.42], [-2.13, 3.139, 7.536], [-0.028, 10.66, 7.571], [0.028, 4.657, 7.61], [2.124, 3.028, 7.615], [2.353, 7.734, 9.675], [0.058, 6.325, 9.697], [-0.082, 12.061, 9.77], [-2.31, 7.572, 9.779], [0.133, 4.968, 12.019], [3.631, 5.402, 12.118], [0.307, 8.903, 12.133], [1.729, 2.65, 12.154], [-1.227, 2.339, 12.205], [-2.622, 6.64, 14.051], [1.776, 4.67, 14.148], [0.242, 6.709, 14.198], [0.233, 2.654, 14.231], [3.214, 6.688, 14.236], [-1.171, 4.514, 14.253], [-1.183, 8.798, 14.286], [1.72, 8.707, 14.306], [0.256, 10.678, 14.321], [1.716, 2.582, 16.156], [1.719, 6.659, 16.163], [0.275, 4.647, 16.17], [-2.616, 4.664, 16.188], [-1.125, 6.68, 16.19], [3.174, 4.649, 16.202], [0.242, 0.557, 16.208], [-1.157, 2.573, 16.228], [0.272, 8.699, 16.238], [1.722, 8.718, 18.183], [0.269, 6.666, 18.184], [-1.17, 4.634, 18.19], [0.273, 10.766, 18.196], [-1.172, 8.726, 18.193], [-2.616, 6.687, 18.184], [3.171, 6.674, 18.192], [1.721, 4.632, 18.18], [0.275, 2.602, 18.191], [0.272, 8.718, 20.18], [-1.173, 6.678, 20.176], [-2.615, 4.632, 20.176], [3.162, 4.634, 20.183], [1.717, 2.594, 20.184], [0.275, 0.546, 20.182], [1.719, 6.677, 20.185], [0.274, 4.638, 20.187], [-1.168, 2.589, 20.188], [-1.177, 8.714, 22.169], [-2.618, 6.681, 22.171], [0.271, 10.757, 22.178], [1.718, 4.638, 22.176], [0.272, 2.597, 22.18], [3.163, 6.678, 22.174], [0.272, 6.679, 22.179], [-1.173, 4.638, 22.17], [1.722, 8.712, 22.176]]}, "structure_relaxed_in_r2scan": {"lattice_angstrom": [[4.336, 6.132, 0.0], [-4.336, 6.132, 0.0], [-0.139, 4.997, 40.145]], "species": ["Cr", "Cr", "Cr", "Cr", "Cr", "Cr", "Cr", "Cr", "Cr", "Cr", "Cr", "Cr", "Cr", "Cr", "Cr", "Cr", "Cr", "Sb", "Ga", "Sb", "Ga", "Ga", "Ga", "Ga", "Sb", "Ga", "Sb", "Sb", "Ga", "Sb", "Ga", "Sb", "Sb", "Ga", "Ga", "Sb", "Sb", "Ga", "Ga", "Sb", "Sb", "Ga", "Ga", "Sb", "Sb", "Ga", "Ga", "Sb", "Sb", "Ga", "Ga", "Sb", "Sb", "Ga", "Ga", "Ga", "Sb", "Sb", "Ga", "Sb", "Ga", "Ga", "Sb", "Sb", "Ga", "Sb", "Ga", "Ga", "Ga", "Cr", "Cr", "Cr", "Cr", "Cr", "Cr", "Cr", "Cr", "Cr", "Cr", "Cr", "Cr", "Cr", "Cr", "Cr", "Cr", "Cr", "Cr", "Cr", "Cr", "Cr", "Cr", "Cr", "Cr", "Cr", "Cr", "Cr", "Cr", "Cr", "Cr", "Cr", "Cr", "Cr", "Cr", "Cr", "Cr", "Cr", "Cr", "Cr", "Cr", "Cr", "Cr", "Cr", "Cr"], "cartesian_positions_angstrom": [[-1.05, 5.772, -16.095], [1.857, 5.771, -16.109], [-1.04, 1.698, -16.08], [0.415, 7.842, -16.072], [-1.077, 9.878, -16.071], [-2.475, 7.821, -16.061], [-2.448, 3.753, -16.065], [-3.926, 5.781, -16.048], [0.412, 3.721, -16.028], [1.904, 7.718, -14.182], [0.395, 5.758, -14.198], [3.297, 5.878, -14.179], [-1.111, 7.71, -14.167], [-1.048, 3.728, -14.107], [1.827, 3.744, -14.096], [-2.434, 5.891, -14.066], [0.365, 1.74, -14.054], [0.4, 9.806, -13.754], [-1.022, 5.594, -12.06], [1.803, 5.856, -12.023], [-2.454, 8.144, -12.03], [-1.088, 2.198, -11.977], [-3.913, 5.981, -11.949], [2.092, 3.117, -9.845], [0.095, 10.612, -9.77], [2.26, 9.004, -9.767], [-0.15, 4.671, -9.637], [-2.198, 7.733, -7.613], [0.055, 12.209, -7.615], [2.203, 7.595, -7.554], [-0.037, 6.218, -7.516], [0.0, 10.731, -5.42], [0.0, 4.599, -5.42], [-2.168, 9.198, -5.42], [-2.168, 3.066, -5.42], [-2.168, 7.665, -3.252], [2.168, 7.665, -3.252], [0.0, 0.0, -3.252], [0.0, 6.132, -3.252], [0.0, 10.731, -1.084], [0.0, 4.599, -1.084], [-2.168, 9.198, -1.084], [-2.168, 3.066, -1.084], [-2.168, 7.665, 1.084], [2.168, 7.665, 1.084], [-4.336, 6.132, 1.084], [0.0, 6.132, 1.084], [0.0, 10.731, 3.252], [0.0, 4.599, 3.252], [2.168, 3.066, 3.252], [-2.168, 3.066, 3.252], [-2.168, 7.665, 5.42], [2.168, 7.665, 5.42], [-4.336, 6.132, 5.42], [0.0, 6.132, 5.42], [-2.144, 3.136, 7.532], [-0.034, 10.661, 7.555], [0.026, 4.646, 7.602], [2.125, 3.007, 7.626], [2.343, 7.742, 9.676], [0.072, 6.304, 9.709], [-0.102, 12.04, 9.774], [-2.305, 7.545, 9.796], [0.19, 4.919, 12.03], [3.57, 5.361, 12.11], [0.295, 8.887, 12.162], [1.743, 2.537, 12.192], [-1.238, 2.313, 12.209], [-2.615, 6.639, 14.074], [1.786, 4.68, 14.162], [0.241, 6.706, 14.227], [0.234, 2.666, 14.228], [3.241, 6.683, 14.233], [-1.146, 4.565, 14.279], [-1.205, 8.81, 14.306], [1.716, 8.745, 14.344], [0.26, 10.712, 14.307], [1.708, 2.594, 16.163], [1.707, 6.675, 16.155], [0.27, 4.648, 16.179], [-2.621, 4.682, 16.194], [-1.129, 6.697, 16.189], [3.172, 4.654, 16.203], [0.239, 0.578, 16.201], [-1.161, 2.602, 16.217], [0.273, 8.733, 16.239], [1.714, 8.739, 18.162], [0.274, 6.684, 18.149], [-1.171, 4.652, 18.164], [0.271, 10.788, 18.16], [-1.178, 8.737, 18.18], [-2.619, 6.703, 18.183], [3.165, 6.695, 18.165], [1.717, 4.642, 18.159], [0.273, 2.611, 18.17], [0.271, 8.734, 20.12], [-1.177, 6.695, 20.137], [-2.618, 4.642, 20.139], [3.157, 4.65, 20.134], [1.716, 2.61, 20.139], [0.271, 0.559, 20.13], [1.717, 6.693, 20.141], [0.27, 4.656, 20.127], [-1.167, 2.604, 20.134], [-1.18, 8.734, 22.106], [-2.621, 6.696, 22.106], [0.27, 10.778, 22.106], [1.714, 4.651, 22.102], [0.266, 2.613, 22.095], [3.158, 6.692, 22.103], [0.272, 6.691, 22.1], [-1.17, 4.649, 22.093], [1.714, 8.724, 22.118]]}}, {"contact_face": "(110)", "contact_strains_percent": [2.2, 2.2], "area_angstrom2": 53.2, "formula": "Cr60Ga29Sb26", "electron_barrier_eV": 0.15, "hole_barrier_eV": 0.39, "interface_energy_J_per_m2": 1.69, "rough_electron_barriers_at_the_semiconductors_upper_and_lower_faces_from_the_field_in_its_middle_eV": [0.07, 0.23], "k_mesh": [4, 4, 1], "largest_force_eV_per_angstrom": 0.119, "relaxation_settled": true, "thickest_mixed_layer_angstrom": 0.0, "contact_atoms": 60, "contact_atoms_over_3.6_angstrom_from_the_semiconductors": 34, "structure_from_the_learned_potential": {"lattice_angstrom": [[4.336, 6.132, 0.0], [-4.336, 6.132, 0.0], [-1.516, 1.949, 42.443]], "species": ["Cr", "Cr", "Cr", "Cr", "Cr", "Cr", "Cr", "Cr", "Cr", "Cr", "Cr", "Cr", "Cr", "Cr", "Cr", "Cr", "Ga", "Ga", "Ga", "Ga", "Sb", "Sb", "Sb", "Sb", "Ga", "Ga", "Ga", "Ga", "Sb", "Sb", "Sb", "Sb", "Ga", "Ga", "Sb", "Sb", "Ga", "Ga", "Sb", "Sb", "Ga", "Ga", "Sb", "Sb", "Ga", "Ga", "Sb", "Sb", "Ga", "Ga", "Sb", "Sb", "Ga", "Ga", "Sb", "Ga", "Ga", "Sb", "Ga", "Sb", "Sb", "Ga", "Ga", "Sb", "Ga", "Sb", "Ga", "Sb", "Sb", "Ga", "Ga", "Cr", "Cr", "Cr", "Cr", "Cr", "Cr", "Cr", "Cr", "Cr", "Cr", "Cr", "Cr", "Cr", "Cr", "Cr", "Cr", "Cr", "Cr", "Cr", "Cr", "Cr", "Cr", "Cr", "Cr", "Cr", "Cr", "Cr", "Cr", "Cr", "Cr", "Cr", "Cr", "Cr", "Cr", "Cr", "Cr", "Cr", "Cr", "Cr", "Cr", "Cr", "Cr", "Cr", "Cr"], "cartesian_positions_angstrom": [[-1.887, 4.732, -16.169], [-1.358, 9.44, -16.164], [2.028, 6.129, -16.16], [0.56, 4.02, -16.158], [-0.43, 6.733, -16.141], [-0.914, 1.93, -16.114], [1.064, 8.826, -16.096], [-2.815, 7.443, -16.091], [0.048, 11.499, -16.044], [0.055, 5.415, -14.384], [1.027, 2.608, -14.29], [0.53, 10.188, -14.236], [-0.865, 8.176, -14.159], [1.404, 7.363, -14.154], [-2.24, 5.93, -14.088], [-0.4, 0.847, -14.075], [2.46, 4.716, -13.997], [-1.392, 3.361, -13.937], [-0.127, 6.383, -12.167], [0.277, 11.536, -12.117], [-2.541, 7.79, -11.974], [2.448, 7.466, -11.751], [-0.028, 4.797, -9.871], [0.024, 10.555, -9.72], [-2.03, 3.067, -9.716], [2.037, 3.12, -9.718], [0.008, 12.229, -7.604], [0.003, 6.159, -7.593], [-2.197, 7.666, -7.595], [2.206, 7.651, -7.572], [0.0, 10.731, -5.42], [0.0, 4.599, -5.42], [-2.168, 9.198, -5.42], [-2.168, 3.066, -5.42], [-2.168, 7.665, -3.252], [2.168, 7.665, -3.252], [0.0, 0.0, -3.252], [0.0, 6.132, -3.252], [0.0, 10.731, -1.084], [0.0, 4.599, -1.084], [-2.168, 9.198, -1.084], [-2.168, 3.066, -1.084], [-2.168, 7.665, 1.084], [2.168, 7.665, 1.084], [-4.336, 6.132, 1.084], [0.0, 6.132, 1.084], [0.0, 10.731, 3.252], [0.0, 4.599, 3.252], [2.168, 3.066, 3.252], [-2.168, 3.066, 3.252], [-2.168, 7.665, 5.42], [2.168, 7.665, 5.42], [-4.336, 6.132, 5.42], [0.0, 6.132, 5.42], [0.013, 10.705, 7.578], [2.151, 3.086, 7.571], [2.183, 9.178, 7.597], [-0.016, 4.621, 7.615], [-4.304, 6.124, 9.716], [-2.206, 7.708, 9.754], [2.19, 7.606, 9.765], [-0.047, 6.166, 9.784], [2.113, 3.245, 11.802], [0.108, 10.612, 11.82], [2.265, 9.047, 11.976], [-0.099, 4.721, 12.018], [-0.158, 6.346, 14.203], [2.541, 7.438, 14.218], [-2.1, 8.461, 14.283], [-0.188, 11.088, 14.379], [-0.461, 4.579, 16.213], [0.395, 1.961, 16.307], [-0.023, 9.405, 16.331], [-1.364, 7.169, 16.394], [2.066, 3.932, 16.4], [1.008, 6.73, 16.416], [3.381, 6.032, 16.427], [-2.964, 5.323, 16.456], [2.335, 8.678, 16.492], [-1.929, 8.71, 18.302], [1.426, 5.283, 18.321], [-3.36, 6.649, 18.319], [-2.394, 3.964, 18.329], [0.033, 3.209, 18.348], [0.457, 8.011, 18.369], [2.9, 7.355, 18.369], [-0.948, 6.004, 18.375], [-0.478, 10.745, 18.38], [0.492, 1.9, 20.323], [3.375, 5.974, 20.336], [-2.886, 5.294, 20.352], [1.93, 3.935, 20.346], [-0.002, 9.386, 20.327], [2.409, 8.702, 20.346], [-1.45, 7.333, 20.342], [0.973, 6.663, 20.353], [-0.477, 4.612, 20.34], [-3.373, 6.655, 22.331], [-0.484, 10.749, 22.34], [-2.415, 3.928, 22.332], [-1.93, 8.699, 22.331], [0.488, 8.022, 22.337], [2.9, 7.342, 22.335], [-0.959, 5.978, 22.339], [1.446, 5.295, 22.328], [0.005, 3.257, 22.328], [-2.894, 5.298, 24.334], [-0.006, 9.381, 24.331], [2.427, 8.716, 24.329], [-1.44, 7.342, 24.305], [0.978, 6.666, 24.339], [3.367, 5.98, 24.307], [-0.493, 4.609, 24.317], [1.929, 3.942, 24.339], [0.465, 1.874, 24.342]]}, "structure_relaxed_in_r2scan": {"lattice_angstrom": [[4.336, 6.132, 0.0], [-4.336, 6.132, 0.0], [-1.43, 2.036, 42.242]], "species": ["Cr", "Cr", "Cr", "Cr", "Cr", "Cr", "Cr", "Cr", "Cr", "Cr", "Cr", "Cr", "Cr", "Cr", "Cr", "Cr", "Ga", "Ga", "Ga", "Ga", "Sb", "Sb", "Sb", "Sb", "Ga", "Ga", "Ga", "Ga", "Sb", "Sb", "Sb", "Sb", "Ga", "Ga", "Sb", "Sb", "Ga", "Ga", "Sb", "Sb", "Ga", "Ga", "Sb", "Sb", "Ga", "Ga", "Sb", "Sb", "Ga", "Ga", "Sb", "Sb", "Ga", "Ga", "Sb", "Ga", "Ga", "Sb", "Ga", "Sb", "Sb", "Ga", "Ga", "Sb", "Ga", "Sb", "Ga", "Sb", "Sb", "Ga", "Ga", "Cr", "Cr", "Cr", "Cr", "Cr", "Cr", "Cr", "Cr", "Cr", "Cr", "Cr", "Cr", "Cr", "Cr", "Cr", "Cr", "Cr", "Cr", "Cr", "Cr", "Cr", "Cr", "Cr", "Cr", "Cr", "Cr", "Cr", "Cr", "Cr", "Cr", "Cr", "Cr", "Cr", "Cr", "Cr", "Cr", "Cr", "Cr", "Cr", "Cr", "Cr", "Cr", "Cr", "Cr"], "cartesian_positions_angstrom": [[-1.974, 4.673, -16.102], [-1.452, 9.384, -16.108], [1.918, 6.051, -16.118], [0.48, 3.956, -16.077], [-0.516, 6.704, -16.092], [-0.982, 1.893, -16.085], [0.986, 8.766, -16.029], [-2.899, 7.37, -16.04], [-0.04, 11.446, -15.999], [-0.046, 5.4, -14.327], [0.972, 2.487, -14.229], [0.431, 10.143, -14.173], [-0.971, 8.123, -14.136], [1.356, 7.28, -14.148], [-2.313, 5.915, -14.043], [-0.488, 0.706, -14.107], [2.352, 4.653, -13.983], [-1.47, 3.328, -13.936], [-0.039, 6.375, -12.085], [0.288, 11.611, -12.076], [-2.399, 7.746, -11.879], [2.529, 7.547, -11.796], [0.045, 4.822, -9.843], [0.061, 10.581, -9.707], [-1.98, 3.114, -9.724], [2.094, 3.141, -9.669], [0.026, 12.227, -7.598], [0.033, 6.178, -7.582], [-2.177, 7.667, -7.57], [2.236, 7.675, -7.584], [0.0, 10.731, -5.42], [0.0, 4.599, -5.42], [-2.168, 9.198, -5.42], [-2.168, 3.066, -5.42], [-2.168, 7.665, -3.252], [2.168, 7.665, -3.252], [0.0, 0.0, -3.252], [0.0, 6.132, -3.252], [0.0, 10.731, -1.084], [0.0, 4.599, -1.084], [-2.168, 9.198, -1.084], [-2.168, 3.066, -1.084], [-2.168, 7.665, 1.084], [2.168, 7.665, 1.084], [-4.336, 6.132, 1.084], [0.0, 6.132, 1.084], [0.0, 10.731, 3.252], [0.0, 4.599, 3.252], [2.168, 3.066, 3.252], [-2.168, 3.066, 3.252], [-2.168, 7.665, 5.42], [2.168, 7.665, 5.42], [-4.336, 6.132, 5.42], [0.0, 6.132, 5.42], [0.013, 10.709, 7.587], [2.155, 3.077, 7.573], [2.183, 9.169, 7.607], [-0.012, 4.619, 7.613], [-4.317, 6.09, 9.749], [-2.212, 7.674, 9.723], [2.192, 7.609, 9.771], [-0.038, 6.151, 9.79], [2.124, 3.193, 11.781], [0.096, 10.595, 11.868], [2.275, 9.046, 11.994], [-0.07, 4.715, 12.025], [-0.151, 6.234, 14.26], [2.557, 7.474, 14.249], [-2.159, 8.408, 14.268], [-0.382, 11.05, 14.4], [-0.459, 4.583, 16.26], [0.379, 1.984, 16.28], [-0.007, 9.403, 16.327], [-1.395, 7.207, 16.389], [2.038, 3.901, 16.411], [0.99, 6.717, 16.405], [3.405, 6.057, 16.436], [-2.96, 5.352, 16.44], [2.346, 8.72, 16.501], [-1.931, 8.722, 18.283], [1.423, 5.303, 18.29], [-3.364, 6.673, 18.308], [-2.397, 3.985, 18.311], [0.031, 3.22, 18.354], [0.467, 8.039, 18.33], [2.891, 7.369, 18.352], [-0.957, 6.022, 18.369], [-0.471, 10.756, 18.324], [0.493, 1.917, 20.273], [3.372, 5.995, 20.285], [-2.892, 5.322, 20.301], [1.938, 3.948, 20.288], [0.003, 9.404, 20.271], [2.404, 8.724, 20.302], [-1.437, 7.353, 20.296], [0.972, 6.681, 20.293], [-0.474, 4.631, 20.307], [-3.366, 6.673, 22.244], [-0.486, 10.773, 22.252], [-2.415, 3.95, 22.254], [-1.928, 8.725, 22.246], [0.487, 8.043, 22.254], [2.903, 7.362, 22.245], [-0.959, 6.0, 22.244], [1.45, 5.322, 22.248], [0.007, 3.282, 22.247], [-2.889, 5.321, 24.198], [-0.002, 9.401, 24.213], [2.422, 8.741, 24.203], [-1.448, 7.363, 24.19], [0.971, 6.688, 24.198], [3.377, 6.005, 24.187], [-0.485, 4.628, 24.193], [1.929, 3.973, 24.212], [0.473, 1.897, 24.215]]}}, {"contact_face": "(100)", "contact_strains_percent": [2.8, -3.1], "area_angstrom2": 79.8, "formula": "Cr79Ga35Sb36", "electron_barrier_eV": 0.25, "hole_barrier_eV": 0.29, "interface_energy_J_per_m2": 1.64, "k_mesh": [4, 2, 1], "largest_force_eV_per_angstrom": 0.019, "relaxation_settled": true, "thickest_mixed_layer_angstrom": 0.0, "contact_atoms": 79, "contact_atoms_over_3.6_angstrom_from_the_semiconductors": 39, "structure_from_the_learned_potential": {"lattice_angstrom": [[0.0, 6.132, 0.0], [-13.008, 0.0, 0.0], [5.873, -0.035, 35.824]], "species": ["Cr", "Cr", "Cr", "Cr", "Cr", "Cr", "Cr", "Cr", "Cr", "Cr", "Cr", "Cr", "Cr", "Cr", "Cr", "Cr", "Cr", "Cr", "Cr", "Cr", "Cr", "Cr", "Cr", "Cr", "Cr", "Ga", "Ga", "Sb", "Sb", "Sb", "Ga", "Ga", "Sb", "Sb", "Sb", "Ga", "Sb", "Ga", "Sb", "Ga", "Ga", "Sb", "Sb", "Sb", "Sb", "Ga", "Ga", "Ga", "Sb", "Sb", "Sb", "Ga", "Ga", "Ga", "Sb", "Sb", "Sb", "Ga", "Ga", "Ga", "Sb", "Sb", "Sb", "Ga", "Ga", "Ga", "Sb", "Sb", "Sb", "Ga", "Ga", "Ga", "Sb", "Sb", "Sb", "Ga", "Ga", "Ga", "Ga", "Ga", "Sb", "Sb", "Sb", "Ga", "Sb", "Ga", "Sb", "Ga", "Ga", "Sb", "Sb", "Sb", "Sb", "Ga", "Ga", "Ga", "Cr", "Cr", "Cr", "Cr", "Cr", "Cr", "Cr", "Cr", "Cr", "Cr", "Cr", "Cr", "Cr", "Cr", "Cr", "Cr", "Cr", "Cr", "Cr", "Cr", "Cr", "Cr", "Cr", "Cr", "Cr", "Cr", "Cr", "Cr", "Cr", "Cr", "Cr", "Cr", "Cr", "Cr", "Cr", "Cr", "Cr", "Cr", "Cr", "Cr", "Cr", "Cr", "Cr", "Cr", "Cr", "Cr", "Cr", "Cr", "Cr", "Cr", "Cr", "Cr", "Cr", "Cr"], "cartesian_positions_angstrom": [[-4.936, 6.09, -15.029], [-1.027, 4.876, -15.016], [-3.623, 3.633, -15.014], [-12.735, 2.415, -15.018], [-10.133, 3.646, -15.002], [-2.329, 1.185, -14.994], [-6.228, 2.401, -14.998], [-11.441, 6.099, -14.979], [-8.818, 1.203, -14.974], [-7.538, 4.868, -14.953], [-6.876, 0.587, -13.631], [-4.203, 1.785, -13.628], [-8.189, 3.04, -13.589], [-0.401, 0.587, -13.588], [-9.56, 5.449, -13.588], [-10.844, 1.852, -13.581], [-12.123, 4.218, -13.555], [-5.541, 4.267, -13.56], [-2.995, 5.413, -13.56], [-1.65, 3.059, -13.52], [-4.941, 5.975, -12.29], [-0.999, 4.871, -12.234], [-3.539, 3.652, -12.23], [-9.977, 3.771, -12.222], [-12.539, 2.472, -12.195], [-7.502, 4.919, -12.019], [-11.578, 6.075, -11.97], [-6.021, 2.29, -11.778], [-8.988, 1.212, -11.748], [-2.338, 1.111, -11.696], [-11.056, 2.643, -10.01], [-2.21, 3.321, -10.005], [-4.547, 4.894, -9.854], [-12.871, 4.645, -9.801], [-8.788, 4.344, -9.65], [-6.465, 3.158, -9.303], [-2.138, 1.712, -7.709], [-8.744, 6.088, -7.62], [-10.86, 1.519, -7.606], [-0.054, 0.049, -7.564], [-4.184, 0.044, -7.56], [-6.476, 1.37, -7.451], [0.0, 4.599, -5.42], [-8.672, 4.599, -5.42], [-4.336, 4.599, -5.42], [-10.84, 3.066, -5.42], [-6.504, 3.066, -5.42], [-2.168, 3.066, -5.42], [-10.84, 1.533, -3.252], [-6.504, 1.533, -3.252], [-2.168, 1.533, -3.252], [-8.672, 0.0, -3.252], [-4.336, 0.0, -3.252], [0.0, 0.0, -3.252], [-8.672, 4.599, -1.084], [-4.336, 4.599, -1.084], [0.0, 4.599, -1.084], [-6.504, 3.066, -1.084], [-2.168, 3.066, -1.084], [-10.84, 3.066, -1.084], [-6.504, 1.533, 1.084], [-2.168, 1.533, 1.084], [-10.84, 1.533, 1.084], [-4.336, 0.0, 1.084], [0.0, 0.0, 1.084], [-8.672, 0.0, 1.084], [-4.336, 4.599, 3.252], [0.0, 4.599, 3.252], [-8.672, 4.599, 3.252], [-2.168, 3.066, 3.252], [-10.84, 3.066, 3.252], [-6.504, 3.066, 3.252], [-2.168, 1.533, 5.42], [-10.84, 1.533, 5.42], [-6.504, 1.533, 5.42], [0.0, 0.0, 5.42], [-8.672, 0.0, 5.42], [-4.336, 0.0, 5.42], [-6.494, 3.169, 7.514], [-2.199, 3.143, 7.535], [-8.746, 4.579, 7.589], [-12.971, 4.574, 7.596], [-4.342, 4.667, 7.621], [-10.869, 2.984, 7.651], [-2.063, 1.482, 9.562], [-8.648, 0.126, 9.614], [-6.467, 1.552, 9.626], [-12.942, 6.045, 9.81], [-4.31, 6.104, 9.903], [-10.824, 1.698, 10.121], [-4.372, 3.674, 11.761], [-1.435, 4.846, 11.829], [-8.191, 4.835, 11.841], [-0.349, 2.287, 12.17], [-6.916, 2.246, 12.159], [-2.981, 1.196, 12.206], [-12.023, 0.026, 12.355], [-10.853, 3.474, 12.379], [-5.444, 6.106, 12.391], [-9.44, 1.111, 12.408], [-10.124, 5.462, 13.652], [-12.588, 4.233, 13.659], [-8.871, 2.954, 13.663], [-6.207, 4.259, 13.702], [-3.64, 5.444, 13.727], [-4.957, 1.732, 13.739], [-11.39, 1.762, 13.743], [-0.966, 0.523, 13.777], [-7.548, 0.5, 13.769], [-2.321, 3.062, 13.788], [-2.96, 1.172, 15.096], [-6.863, 2.379, 15.089], [-4.258, 3.624, 15.102], [-0.374, 2.384, 15.104], [-1.655, 4.836, 15.113], [-8.148, 4.827, 15.114], [-5.554, 6.062, 15.137], [-12.07, 6.055, 15.151], [-9.462, 1.144, 15.153], [-10.756, 3.601, 15.161], [-1.006, 0.545, 16.57], [-12.716, 4.222, 16.546], [-11.409, 1.766, 16.558], [-3.612, 5.445, 16.55], [-2.305, 2.994, 16.582], [-7.51, 0.537, 16.56], [-6.213, 4.216, 16.554], [-4.91, 1.769, 16.56], [-10.115, 5.435, 16.545], [-8.815, 2.986, 16.546], [-2.958, 1.156, 17.975], [-1.663, 4.834, 17.986], [-0.366, 2.379, 17.975], [-5.559, 6.061, 17.98], [-4.257, 3.608, 17.971], [-9.457, 1.15, 17.983], [-8.159, 4.828, 17.965], [-6.86, 2.379, 17.959], [-12.07, 6.055, 17.978], [-10.764, 3.601, 17.983], [-4.914, 1.763, 19.414], [-3.609, 5.452, 19.401], [-2.32, 2.991, 19.418], [-7.511, 0.538, 19.397], [-6.213, 4.221, 19.412], [-11.418, 1.759, 19.389], [-10.109, 5.44, 19.409], [-8.809, 2.988, 19.414], [-1.007, 0.544, 19.404], [-12.711, 4.218, 19.405]]}, "structure_relaxed_in_r2scan": {"lattice_angstrom": [[0.0, 6.132, 0.0], [-13.008, 0.0, 0.0], [5.85, -0.029, 35.77]], "species": ["Cr", "Cr", "Cr", "Cr", "Cr", "Cr", "Cr", "Cr", "Cr", "Cr", "Cr", "Cr", "Cr", "Cr", "Cr", "Cr", "Cr", "Cr", "Cr", "Cr", "Cr", "Cr", "Cr", "Cr", "Cr", "Ga", "Ga", "Sb", "Sb", "Sb", "Ga", "Ga", "Sb", "Sb", "Sb", "Ga", "Sb", "Ga", "Sb", "Ga", "Ga", "Sb", "Sb", "Sb", "Sb", "Ga", "Ga", "Ga", "Sb", "Sb", "Sb", "Ga", "Ga", "Ga", "Sb", "Sb", "Sb", "Ga", "Ga", "Ga", "Sb", "Sb", "Sb", "Ga", "Ga", "Ga", "Sb", "Sb", "Sb", "Ga", "Ga", "Ga", "Sb", "Sb", "Sb", "Ga", "Ga", "Ga", "Ga", "Ga", "Sb", "Sb", "Sb", "Ga", "Sb", "Ga", "Sb", "Ga", "Ga", "Sb", "Sb", "Sb", "Sb", "Ga", "Ga", "Ga", "Cr", "Cr", "Cr", "Cr", "Cr", "Cr", "Cr", "Cr", "Cr", "Cr", "Cr", "Cr", "Cr", "Cr", "Cr", "Cr", "Cr", "Cr", "Cr", "Cr", "Cr", "Cr", "Cr", "Cr", "Cr", "Cr", "Cr", "Cr", "Cr", "Cr", "Cr", "Cr", "Cr", "Cr", "Cr", "Cr", "Cr", "Cr", "Cr", "Cr", "Cr", "Cr", "Cr", "Cr", "Cr", "Cr", "Cr", "Cr", "Cr", "Cr", "Cr", "Cr", "Cr", "Cr"], "cartesian_positions_angstrom": [[-4.934, 6.046, -15.034], [-1.026, 4.842, -15.013], [-3.611, 3.617, -14.982], [-12.719, 2.396, -15.022], [-10.118, 3.634, -15.0], [-2.314, 1.162, -14.948], [-6.2, 2.367, -14.971], [-11.436, 6.069, -14.962], [-8.818, 1.191, -14.992], [-7.538, 4.839, -14.943], [-6.87, 0.567, -13.623], [-4.188, 1.77, -13.594], [-8.183, 3.02, -13.61], [-0.376, 0.56, -13.592], [-9.557, 5.45, -13.569], [-10.831, 1.832, -13.571], [-12.106, 4.197, -13.528], [-5.531, 4.248, -13.552], [-2.977, 5.394, -13.52], [-1.615, 3.044, -13.522], [-4.952, 5.938, -12.268], [-0.954, 4.835, -12.209], [-3.5, 3.622, -12.161], [-9.981, 3.728, -12.183], [-12.518, 2.436, -12.2], [-7.502, 4.878, -12.018], [-11.556, 6.041, -11.94], [-6.018, 2.288, -11.792], [-8.942, 1.226, -11.766], [-2.276, 1.113, -11.698], [-11.127, 2.602, -10.012], [-2.219, 3.441, -9.954], [-4.618, 4.895, -9.841], [-12.847, 4.691, -9.737], [-8.853, 4.342, -9.672], [-6.537, 3.145, -9.308], [-2.154, 1.749, -7.728], [-8.758, 6.083, -7.627], [-10.868, 1.526, -7.605], [-0.077, 0.074, -7.537], [-4.179, 0.051, -7.554], [-6.488, 1.362, -7.458], [0.0, 4.599, -5.42], [-8.672, 4.599, -5.42], [-4.336, 4.599, -5.42], [-10.84, 3.066, -5.42], [-6.504, 3.066, -5.42], [-2.168, 3.066, -5.42], [-10.84, 1.533, -3.252], [-6.504, 1.533, -3.252], [-2.168, 1.533, -3.252], [-8.672, 0.0, -3.252], [-4.336, 0.0, -3.252], [0.0, 0.0, -3.252], [-8.672, 4.599, -1.084], [-4.336, 4.599, -1.084], [0.0, 4.599, -1.084], [-6.504, 3.066, -1.084], [-2.168, 3.066, -1.084], [-10.84, 3.066, -1.084], [-6.504, 1.533, 1.084], [-2.168, 1.533, 1.084], [-10.84, 1.533, 1.084], [-4.336, 0.0, 1.084], [0.0, 0.0, 1.084], [-8.672, 0.0, 1.084], [-4.336, 4.599, 3.252], [0.0, 4.599, 3.252], [-8.672, 4.599, 3.252], [-2.168, 3.066, 3.252], [-10.84, 3.066, 3.252], [-6.504, 3.066, 3.252], [-2.168, 1.533, 5.42], [-10.84, 1.533, 5.42], [-6.504, 1.533, 5.42], [0.0, 0.0, 5.42], [-8.672, 0.0, 5.42], [-4.336, 0.0, 5.42], [-6.458, 3.18, 7.514], [-2.18, 3.173, 7.506], [-8.733, 4.563, 7.582], [-12.956, 4.594, 7.595], [-4.317, 4.704, 7.654], [-10.869, 2.973, 7.642], [-2.021, 1.598, 9.581], [-8.618, 0.128, 9.598], [-6.444, 1.583, 9.635], [-12.945, 6.09, 9.776], [-4.238, 6.191, 9.919], [-10.784, 1.716, 10.125], [-4.362, 3.626, 11.828], [-1.38, 4.838, 11.814], [-8.219, 4.794, 11.849], [-0.389, 2.254, 12.135], [-6.961, 2.21, 12.154], [-2.984, 1.147, 12.222], [-11.956, 0.078, 12.25], [-10.961, 3.391, 12.335], [-5.44, 6.091, 12.338], [-9.412, 1.06, 12.384], [-10.171, 5.445, 13.631], [-12.642, 4.183, 13.712], [-8.907, 2.932, 13.678], [-6.234, 4.247, 13.696], [-3.668, 5.423, 13.756], [-4.975, 1.732, 13.72], [-11.43, 1.746, 13.736], [-0.982, 0.487, 13.787], [-7.579, 0.472, 13.762], [-2.336, 3.059, 13.793], [-2.979, 1.156, 15.086], [-6.887, 2.345, 15.077], [-4.275, 3.611, 15.091], [-0.393, 2.357, 15.107], [-1.683, 4.812, 15.128], [-8.189, 4.81, 15.087], [-5.568, 6.032, 15.134], [-12.097, 6.018, 15.134], [-9.489, 1.132, 15.139], [-10.785, 3.579, 15.152], [-1.029, 0.522, 16.575], [-12.729, 4.204, 16.548], [-11.436, 1.747, 16.547], [-3.639, 5.428, 16.54], [-2.327, 2.979, 16.575], [-7.537, 0.519, 16.532], [-6.236, 4.205, 16.54], [-4.932, 1.747, 16.547], [-10.135, 5.42, 16.533], [-8.84, 2.961, 16.545], [-2.985, 1.15, 17.94], [-1.679, 4.817, 17.97], [-0.381, 2.347, 17.958], [-5.586, 6.05, 17.962], [-4.285, 3.604, 17.937], [-9.481, 1.135, 17.97], [-8.182, 4.814, 17.924], [-6.877, 2.367, 17.923], [-12.087, 6.027, 17.946], [-10.782, 3.582, 17.966], [-4.931, 1.748, 19.374], [-3.626, 5.435, 19.363], [-2.342, 2.974, 19.37], [-7.53, 0.526, 19.356], [-6.235, 4.201, 19.378], [-11.437, 1.75, 19.375], [-10.125, 5.429, 19.387], [-8.833, 2.973, 19.39], [-1.022, 0.537, 19.374], [-12.738, 4.205, 19.374]]}}], "notes_on_the_results": {"notes": ["at electron barriers under 0.20 eV the Fermi level is inside r²SCAN's own conduction band, whose electrons may hold the barrier up", "the search could add or remove atoms at the chemical potentials given, as if from a reservoir, and the interface energy includes what that gained; had the two crystals been their only source, with pure elements left over, the same cells would give 1.72 J/m², or less if those elements reacted in turn", "the calculated gap is 0.2 to 0.4 eV narrower than the measured one"]}, "run_times": ["structure search with the learned potential PET-MAD, 4 runs (113 to 179 atoms): 645 to 1,034 s each on 16 vCPUs (AMD EPYC, Intel Xeon).", "r²SCAN relaxation in our DFT code, 3 runs (113 to 150 atoms): 132 to 449 s each on 16 vCPUs (AMD EPYC).", "r²SCAN single point in our DFT code (113 atoms): 1,101 s on 16 vCPUs (AMD EPYC).", "r²SCAN single point in our DFT code, 2 runs (115 to 150 atoms): 176 to 197 s each on 16 vCPUs (AMD EPYC, Intel Xeon)."]}